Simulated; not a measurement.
{"formula": "WP2O7", "space_group": "P2_1", "property": "a calculation that gave no result", "of": {"calculation": "magnetocrystalline anisotropy", "settings": {"functional": "r2SCAN", "self-consistent": false}}, "method": {"name": "magnetocrystalline anisotropy, for the crystal as relaxed in r²SCAN+U (U = 3 eV on W)", "program": "dft"}, "notes": ["The remaining notes are on the crystal's structure and ground state.", "The gap in r²SCAN+U may be too narrow, but a U on Mo or W can also open a gap in a crystal that is really a metal.", "The magnetic orders were compared without spin–orbit coupling, which is strong on W, and can change which is lowest.", "r²SCAN+U can choose the wrong magnetic order, or give one to a crystal that really has none."], "caution": "The crystal's structure or ground state is in some doubt; see the notes after the results.", "structure": {"cell": {"a": 4.927, "b": 8.355, "c": 7.032, "beta": 106.75}, "sites": [["W", "2a", 0.219, 0, 0.2288], ["P", "2a", 0.2359, 0.7363, 0.6109], ["P", "2a", 0.3852, 0.3106, 0.0026], ["O", "2a", -0.0089, 0.6797, 0.6843], ["O", "2a", 0.1349, 0.838, 0.4294], ["O", "2a", 0.1475, 0.4328, 0.9628], ["O", "2a", 0.2869, 0.1399, 0.004], ["O", "2a", 0.4233, 0.8534, 0.7788], ["O", "2a", 0.4245, 0.5955, 0.5889], ["O", "2a", 0.4342, 0.8273, 0.14]], "relaxed_in": "r²SCAN+U (U = 3 eV on W)", "starting_structure": "a calculated one from the Alexandria database"}, "ground_state": {"method": "r²SCAN+U", "program": "dft", "energy_above_hull_meV_per_atom": 0, "magnetic_order": "ferromagnetic", "kind_of_order_is_decided_in_this_method": false}, "notes_on_the_results": {"notes": ["The anisotropy is not settled, since second variation couldn't be solved, and self-consistent runs alone aren't made for an order of so low a symmetry. The finest k-mesh has 60 points, with a smearing of 0.05 eV.", "The remaining notes are on the crystal's structure and ground state.", "The magnetic order is undecided, since the lowest states are too close to rank with confidence.", "The gap depends on the order: in r²SCAN+U and on the same k-points, another state, with opposed spins and no net moment, has a gap that is 0.08 eV wider."]}, "run_times": {"this_calculation": ["r²SCAN single point with force-theorem magnetic anisotropy, stopped by an error (20 atoms, 40 k-points, spin-polarised): 44 s on 16 vCPUs (AMD EPYC).", "r²SCAN single point (20 atoms, 40 k-points, spin-polarised): 52 s on 4 vCPUs (AMD EPYC).", "r²SCAN single point (20 atoms, 60 k-points, spin-polarised): 24 s on 16 vCPUs (AMD EPYC).", "pymatgen, Ewald sums of magnetic dipoles: 1 s on 4 vCPUs (AMD EPYC).", "Together these used 22 vCPU-minutes."]}}